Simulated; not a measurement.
{"formula": "GdPaRh2", "space_group": "P2_1/m", "property": "Mössbauer parameters", "of": {"nucleus": "155Gd"}, "method": {"name": "r²SCAN", "program": "dft", "known_error": "In our tests its isomer shifts missed 17 measured ones by 0.02 mm/s on average, of a range of 0.7."}, "notes": ["The parameters are for atoms at rest. Velocities are for the γ ray of 86.5 keV. The coupling is eQVzz, for the ground level's tabulated quadrupole moment Q of +1270 mb (Stone, IAEA, INDC(NDS)-0833, 2021).", "The isomer shift is against a source in SmPd₃, from the density at the nucleus by a straight line that is fitted to the measured shifts of 17 sites. Thirteen of those sites are in closely related silicides, and none is in an oxide. In our tests on three metals, Vzz was 0.4 to 1.6 times the measured one.", "Spin–orbit coupling is left out, which can move the gradients at and beside Gd and Pa. In our tests it moved some heavy elements' by next to nothing, and Bi's in Bi₂Se₃ by over half.", "The gradients are those of the magnetic state, whose order, uneven filling of the orbitals or slight distortion can give a site a gradient or an asymmetry that the structure's symmetry forbids.", "Where the asymmetry is near 1, the signs and Vzz's axis say little.", "The remaining notes are on the crystal's structure and ground state.", "Few compounds of Pa have been made, so a missing competing phase is likelier than usual.", "DFT can miss strong correlation in the 5f bands of protactinium, so the real states at the Fermi level may be quite different.", "r²SCAN can choose the wrong magnetic order in a metal."], "caution": "The crystal's structure or ground state is in some doubt; see the notes after the results.", "structure": {"cell": {"a": 6.002, "b": 3.973, "c": 7.653, "beta": 108.85}, "sites": [["Gd", "2e", 0.2269, 0.25, 0.4355], ["Pa", "2e", 0.2197, 0.25, 0.9285], ["Rh", "2e", 0.6811, 0.25, 0.2642], ["Rh", "2e", 0.7059, 0.25, 0.8259]], "relaxed_in": "r²SCAN", "starting_structure": "a guess, made by putting other elements into another crystal's structure, and relaxing or resizing it with learned potentials"}, "values": {"sites": {"Gd": {"isomer_shift_mm_per_s": 0.15, "quadrupole_coupling_mm_per_s": 1.26, "Vzz_1e21_V_per_m2": 2.86, "asymmetry": 0.98}}}, "ground_state": {"method": "r²SCAN", "program": "dft", "energy_above_hull_meV_per_atom": 0, "magnetic_order": "antiferromagnetic", "kind_of_order_is_decided_in_this_method": false}, "notes_on_the_results": {"notes": ["At Gd the asymmetry is so near 1 that the quadrupole coupling and Vzz have no sign.", "No hyperfine field is given, since in our tests at Eu and Gd its contact part was 3 to 8 times the whole measured field.", "The remaining notes are on the crystal's structure and ground state.", "The magnetic order is undecided, since the lowest states are too close to rank with confidence."]}, "run_times": {"this_property": ["r²SCAN single point with electric field gradients, 2 runs (8 atoms, spin-polarised): 6.0 min (1,008 k-points) and 9.9 min (2,288 k-points) on 16 vCPUs (Intel Xeon)."]}}